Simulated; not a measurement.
{"formula": "TiNb4B6", "space_group": "Cmmm", "property": "relaxed structure and formation energy", "method": {"name": "r²SCAN", "program": "dft", "known_error": "On alloys and other crystals with few anions or none in our tests, it missed measured formation enthalpies by 0.05 eV per atom and volumes by 1.5% on average. Its competing phases and elements may have used one too. Put on one zero, their energies agreed within 0.13 meV per atom in nine of ten, but about one magnetic run in fifty ended in another state."}, "notes": ["A learned potential took the relaxation's first steps, and DFT finished it. No distortion of lower symmetry was looked for, except any that an order of spins or orbitals brings, so the crystal may be unstable against one.", "The hull is built from a list of measured and predicted phases of these elements, in the same method. Most of those were relaxed by a learned potential and then loosely by DFT, which in a few left the potential's cell as it was.", "In our tests the cohesive energies of 22 transition metals missed by 0.4 eV per atom on average, and a compound carries its elements' errors in proportion.", "The states at the Fermi level are averaged over about 0.1 eV.", "A label such as Nb1 counts that element's sites, in the structure's order.", "The formation energy is relative to ω-Ti (lower in r²SCAN than its usual form), bcc Nb and α-rhombohedral B.", "Our list of phases has no other structure of this formula, so none was compared."], "values": {"formation_energy_eV_per_atom": -0.909, "energy_above_hull_meV_per_atom": 14, "cohesive_energy_eV_per_atom": 7.05, "band_gap_eV": 0.0, "states_at_fermi_level_per_eV_per_atom": 0.2, "unenhanced_sommerfeld_coefficient_mJ_per_K2_per_mol_of_atoms": 0.47, "density_g_per_cm3": 6.87, "volume_Å3_per_atom": 10.64, "magnetic_order": "none", "dimensions_of_bonding": 3, "is_polar": false, "nearest_neighbours_Å": {"B–B": 1.74, "Nb–B": 2.36, "Ti–B": 2.43}, "neighbours": {"Ti": "12 B (8 at 2.43 and 4 at 2.45 Å), 4 Nb at 3.01 Å and 4 Ti (2 at 3.13 and 2 at 3.29 Å)", "Nb1": "7 B (2 at 2.36, 4 at 2.39 and 1 at 2.61 Å), 8 Nb (4 at 2.92, 2 at 3.13 and 2 at 3.29 Å) and 2 Ti at 3.01 Å", "Nb2": "7 B (4 at 2.40, 2 at 2.42 and 1 at 2.60 Å) and 10 Nb at 2.92 to 3.29 Å", "B1": "2 B at 1.86 Å (114° apart) and 7 Nb (4 at 2.40, 2 at 2.42 and 1 at 2.61 Å)", "B2": "2 B at 1.83 Å (118° apart), 5 Nb (4 at 2.39 and 1 at 2.60 Å) and 2 Ti at 2.45 Å", "B3": "3 B (1 at 1.74 and 2 at 1.83 Å), 2 Nb at 2.36 Å and 4 Ti at 2.43 Å"}, "lowest_mixture_of_other_formulas": [{"formula": "NbB", "space_group": "Cmcm", "share_of_atoms": 0.727, "formation_energy_eV_per_atom": -0.851, "structure_is_from": "the Materials Project"}, {"formula": "TiB2", "space_group": "P6/mmm", "share_of_atoms": 0.273, "formation_energy_eV_per_atom": -1.115, "structure_is_from": "the Materials Project"}], "energy_above_that_mixture_meV_per_atom": 14}, "structure": {"cell": {"a": 3.132, "b": 22.729, "c": 3.289}, "sites": [["Ti", "2a", 0, 0, 0], ["Nb", "4i", 0, 0.3869, 0], ["Nb", "4j", 0, 0.1938, 0.5], ["B", "4i", 0, 0.2722, 0], ["B", "4j", 0, 0.0797, 0.5], ["B", "4j", 0, 0.4616, 0.5]], "relaxed_in": "r²SCAN", "before_relaxation": {"source": "a calculated one from the Open Quantum Materials Database", "space_group": "Cmmm", "cell": {"a": 3.138, "b": 22.805, "c": 3.299}, "sites": [["Ti", "2a", 0, 0, 0], ["Nb", "4i", 0, 0.3871, 0], ["Nb", "4j", 0, 0.1936, 0.5], ["B", "4i", 0, 0.2721, 0], ["B", "4j", 0, 0.0793, 0.5], ["B", "4j", 0, 0.4617, 0.5]]}}, "notes_on_the_results": {"notes": ["The relaxed crystal is itself among the listed phases, one from OQMD.", "No lower state came from starting with parallel spins."]}, "run_times": {"relaxation_and_ground_state": ["The learned potential PET-MAD, first guess at the structure, which DFT may not use (11 atoms): 14 s on 4 vCPUs (AMD EPYC).", "r²SCAN single point, 4 runs (11 atoms): from 13 s (100 k-points, spin-polarised) to 28 s (960 k-points) on 4 vCPUs (Intel Xeon), summing to 83 s.", "r²SCAN single point (11 atoms, 432 k-points, spin-polarised, light settings): 7 s on 16 vCPUs (AMD EPYC).", "r²SCAN relaxation, 2 runs (11 atoms): 20 s (495 k-points, 6 steps) and 41 s (960 k-points, 4 steps) on 4 vCPUs (Intel Xeon).", "r²SCAN single point with band energies (11 atoms, 560 k-points, bands at 429 k-points): 35 s on 4 vCPUs (Intel Xeon Platinum 8175M).", "Together these used 15 vCPU-minutes."]}}